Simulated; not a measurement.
{"formula": "ScZrAg6", "space_group": "Pmm2", "property": "relaxed structure and formation energy", "method": {"name": "r²SCAN", "program": "dft", "known_error": "On alloys and other crystals with few anions or none in our tests, it missed measured formation enthalpies by 0.05 eV per atom and volumes by 1.5% on average. Its competing phases and elements may have used any of our builds. Put on one zero, their energies agreed within 0.13 meV per atom in nine of ten, but about one magnetic run in fifty ended in another state."}, "notes": ["A learned potential took the relaxation's first steps, and DFT finished it. No distortion of lower symmetry was looked for, except any that an order of spins or orbitals brings, so the crystal may be unstable against one.", "The hull is built from a list of measured and predicted phases of these elements, in the same method. Most of those were relaxed by a learned potential and then loosely by DFT, which in a few left the potential's cell as it was.", "In our tests the cohesive energies of 22 transition metals missed by 0.4 eV per atom on average, and a compound carries its elements' errors in proportion.", "The states at the Fermi level are averaged over about 0.1 eV.", "A label such as Ag1 counts that element's sites, in the structure's order.", "The formation energy is relative to hcp Sc (ferromagnetic in r²SCAN, unlike the real metal; the moments lower that metal by about 40 meV per Sc atom), ω-Zr (lower in r²SCAN than its usual form) and fcc Ag.", "Our list of phases has no other structure of this formula, so none was compared."], "structure": {"cell": {"a": 4.855, "b": 5.987, "c": 5.007}, "sites": [["Sc", "1a", 0, 0, 0], ["Zr", "1d", 0.5, 0.5, 0.3097], ["Ag", "1b", 0, 0.5, 0.9836], ["Ag", "1c", 0.5, 0, 0.3241], ["Ag", "2g", 0, 0.2531, 0.4912], ["Ag", "2h", 0.5, 0.246, 0.8162]], "relaxed_in": "r²SCAN", "before_relaxation": {"source": "a calculated one from the Open Quantum Materials Database", "space_group": "Pmm2", "cell": {"a": 4.873, "b": 6.017, "c": 5.025}, "sites": [["Sc", "1a", 0, 0, 0], ["Zr", "1d", 0.5, 0.5, 0.3117], ["Ag", "1b", 0, 0.5, 0.985], ["Ag", "1c", 0.5, 0, 0.3237], ["Ag", "2g", 0, 0.2522, 0.4912], ["Ag", "2h", 0.5, 0.246, 0.818]]}}, "values": {"formation_energy_eV_per_atom": -0.118, "energy_above_hull_meV_per_atom": 29, "cohesive_energy_eV_per_atom": 3.49, "band_gap_eV": 0.0, "states_at_fermi_level_per_eV_per_atom": 0.53, "unenhanced_sommerfeld_coefficient_mJ_per_K2_per_mol_of_atoms": 1.26, "density_g_per_cm3": 8.94, "volume_Å3_per_atom": 18.19, "magnetic_order": "none", "dimensions_of_bonding": 3, "is_polar": true, "nearest_neighbours_Å": {"Ag–Ag": 2.87, "Sc–Ag": 2.89, "Zr–Ag": 2.9}, "neighbours": {"Sc": "12 Ag at 2.89 to 2.99 Å [anticuboctahedron]", "Zr": "12 Ag at 2.90 to 2.99 Å [anticuboctahedron]", "Ag1": "8 Ag (2 at 2.87, 2 at 2.94 and 4 at 2.98 Å), 2 Zr at 2.93 Å and 2 Sc at 2.99 Å [anticuboctahedron]", "Ag2": "8 Ag (2 at 2.87, 2 at 2.94 and 4 at 2.98 Å), 2 Sc at 2.92 Å and 2 Zr at 2.99 Å [anticuboctahedron]", "Ag3": "8 Ag at 2.87 to 3.03 Å, 2 Sc at 2.89 and 2.96 Å and 2 Zr at 2.98 Å [anticuboctahedron]", "Ag4": "8 Ag at 2.87 to 3.04 Å, 2 Zr at 2.90 and 2.96 Å and 2 Sc at 2.99 Å [anticuboctahedron]"}, "lowest_mixture_of_other_formulas": [{"formula": "ScAg4", "space_group": "I4/m", "share_of_atoms": 0.625, "formation_energy_eV_per_atom": -0.187, "structure_is_from": "the Materials Project"}, {"formula": "ZrAg", "space_group": "P4/nmm", "share_of_atoms": 0.25, "formation_energy_eV_per_atom": -0.123, "structure_is_from": "the Materials Project"}, {"formula": "Ag", "share_of_atoms": 0.125}], "energy_above_that_mixture_meV_per_atom": 29}, "notes_on_the_results": {"notes": ["No lower state came from starting with parallel or opposed spins."]}, "run_times": {"relaxation_and_ground_state": ["The learned potential PET-MAD, first guess at the structure, which DFT may not use (8 atoms): 16 s on 4 vCPUs (AMD EPYC).", "r²SCAN single point, 8 runs (8 atoms): from 11 s (250 k-points, light settings) to 29 s (588 k-points) on 4 vCPUs (AMD EPYC), summing to 2.5 min.", "r²SCAN single point, 4 runs (16 atoms, spin-polarised, light settings): from 14 s (5×5×5 k-mesh) to 19 s (108 k-points) on 16 vCPUs (AMD EPYC), summing to 66 s.", "r²SCAN relaxation (8 atoms, 256 k-points, 5 steps): 12 s on 16 vCPUs (AMD EPYC).", "r²SCAN single point with band energies (8 atoms, 300 k-points, bands at 264 k-points): 17 s on 16 vCPUs (AMD EPYC).", "Together these used 36 vCPU-minutes."]}}